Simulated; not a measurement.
{"film": "organosilicate glass (SiCOH) with two methyl groups to three Si", "guest": "Ag", "method": "Plane-wave PAW DFT in our DFT code, at Γ, in fixed periodic cells with one added atom of the guest. Many starts were proposed by a learned potential, and r²SCAN found every structure here, with a cutoff of 330 eV, coarse grids and a held total spin. Energies are single points at those structures, with a free spin and the program's search for lower electronic states, in r²SCAN, r²SCAN+rVV10 and PBEsol at 570 eV, and in HSE06 and DD-PBE0 at 510 eV. (The cutoffs are smooth, and the program's warnings quote their upper ends, 10% higher.) Another method may prefer another site, spin or path than r²SCAN's. DD-PBE0 is PBE0 with 1/ε∞ of exact exchange, here 0.48. A full shell with a wide gap was tested for a magnetic state only in r²SCAN. There is no spin–orbit coupling, and no thermal or zero-point term. A cell's highest filled and lowest empty Kohn–Sham levels are given where they lie at the guest, shifted for its images, which can put them outside the gap.", "cells": "The film is modelled by 5 periodic cells, with no surface, which were chosen from 12 for a low energy and a wide gap. Each was built from chosen groups, with no dangling bond, by Wooten, Winer and Weaire's bond switching on our own rough springs, at a chosen 1.45 g/cm³, so its chemistry is assumed, and a deposited film has more defects. The learned potential PET-MAD-S 1.6 then relaxed each, with or without a brief anneal, and kept whichever of 50 or more local disturbances lowered it, and r²SCAN+rVV10 relaxed it to zero stress. This record uses 4 of them.", "check_against_measurements": "We found no measured energy of solution or charge level to check these against. Ten ions' bonds in silica, two silicate glasses and As₂Se₃ were a mean of 3.7% from those in X-ray absorption, and mostly too long, which missed our mark of 3%. The measured ions have compensating charges nearby, which these lack, and six are in a glass of another composition.", "known_errors": "Cells scatter by a median 0.14 eV, and in 10 trials another seed's first search moved the stablest energy by a mean of 0.15 eV (each about 6% of a typical one), and at worst by 0.65 eV. In cells four times as large, 9 energies at charge +1 moved by a mean of 0.02 eV (about 1%), 16 at +2 by 0.10 eV (2%), and 10 at higher charges by 0.25 eV (5%), and at worst by 0.53 eV. About a tenth of charged sites have a potential that is centred away from the guest, and can be further off. VASP's r²SCAN, at the same structures, differed from 21 energies of solution by a mean of 0.04 eV (1.5%). A search twice as hard found a site over 0.1 eV lower for 16 of 81 charges, and ended that much higher for 3. Real films have rarer and deeper sites, and other defects, than a few small cells do, and their density may differ.", "film_alone": {"atoms_in_a_cell": {"Si": 27, "C": 18, "O": 45, "H": 54}, "density_g_per_cm3": 1.6, "r²SCAN_permittivity_at_Γ_as_a_median_of_three_cells": {"static": 3.08, "optical": 2.09}, "gap_at_Γ_eV": {"r²SCAN": 6.3, "r²SCAN+rVV10": 6.16, "PBEsol": 5.66, "HSE06": 7.13, "DD-PBE0": 9.95}}, "definitions": "An energy of solution is that of moving one atom from its own crystal (fcc Ag, relaxed in each semilocal method on a dense mesh), or from the vacuum, to the lowest site found in a cell. Any electrons go to or from the middle of that method's gap. A real contact sets another Fermi level, and each eV higher adds the charge × 1 eV, so a negative energy needn't mean that the metal dissolves. A charge is the whole cell's, and needn't be the guest's oxidation state. Its images are corrected by Kumagai and Oba's scheme. Charges from −1 to +2 were tried. A learned potential relaxed over 100 starts in a cell, in its voids and its bonds, and at each charge r²SCAN relaxed the lowest few and some others. The guest replaces no atom, so a slow reaction with the film could end lower. A charge has values only if r²SCAN leaves no loose electron, hole or spin in the film in at least half of the cells, though the film's own bonds may take up or give a pair of electrons. A level under 0 or over the gap lies in a band. Two of the film's atoms count as bonded up to 0.33 Å over their covalent radii's sum, unless both are Si, Ge, B or P and they share two or more N, O or C neighbours. A bond is listed as broken or made only if their distance also changes by over 0.5 Å, and a metal's contacts with metals, Si or Ge aren't listed.", "stablest_charge_at_mid-gap": {"r²SCAN": "+1", "r²SCAN+rVV10": "+1", "PBEsol": "+1", "HSE06": "+1", "DD-PBE0": "+1"}, "its_mean_energy_of_solution_eV": {"from_its_crystal": {"r²SCAN": 2.02, "r²SCAN+rVV10": 1.94, "PBEsol": 2.28}, "from_the_free_atom": {"r²SCAN": -0.85, "r²SCAN+rVV10": -1.23, "PBEsol": -0.81, "HSE06": -0.64, "DD-PBE0": -1.11}}, "references'_moments_μB": {"the_free_atom": 1.0}, "mean_charge_levels_over_the_valence_edge_eV": {"r²SCAN": {"+2/+1": -0.97, "+1/0": 3.75, "0/−1": 4.56}, "r²SCAN+rVV10": {"+2/+1": -0.99, "+1/0": 3.81, "0/−1": 4.55}, "PBEsol": {"+2/+1": -1.08, "+1/0": 3.44, "0/−1": 3.91}, "HSE06": {"+2/+1": -0.47, "+1/0": 4.3, "0/−1": 5.4}, "DD-PBE0": {"+2/+1": 1.04, "+1/0": 6.23, "0/−1": 7.29}}, "methods_agree_on": {"the_stablest_charge": true, "the_sign_from_its_crystal": true, "the_sign_from_the_free_atom": true}, "by_charge": {"−1": {"mean_from_its_crystal_eV": {"r²SCAN": 4.03, "r²SCAN+rVV10": 4.14, "PBEsol": 3.97}, "mean_from_the_free_atom_eV": {"r²SCAN": 1.16, "r²SCAN+rVV10": 0.97, "PBEsol": 0.88, "HSE06": 1.92, "DD-PBE0": 2.46}, "r²SCAN_lowest_sites": {"cell 1": {"from_its_crystal_eV": 4.05, "charge_correction_in_that_eV": 0.55, "film's_bonds_changed": {"broken": {"C–H": 1}}, "neighbours_Å": "H 1.65, C 2.16", "guest's_Bader_charge_e": 0.12, "cell's_moment_μB": 0, "highest_filled_level": {"over_the_film's_valence_edge_eV": 3.96, "share_on_the_guest": 0.54}, "atoms_within_3.6_Å_of_the_guest_xyz": "H -0.66 0.90 -1.22; C 0.82 -1.14 1.64; H -1.99 -1.64 0.19; H -0.03 -1.55 2.20; H 1.39 -0.50 2.31; H -1.61 2.31 0.31; H 2.51 1.19 0.74; H 1.30 2.12 1.58; Si 1.79 -2.48 0.96; H -2.75 0.41 1.73; O 1.18 -3.08 -0.45; C 2.30 2.18 1.15; H -1.71 0.68 -2.85; H 1.00 1.91 -2.79"}, "cell 2": {"from_its_crystal_eV": 4.07, "charge_correction_in_that_eV": 0.55, "film's_bonds_changed": {"broken": {"C–H": 1}}, "neighbours_Å": "H 1.65, C 2.15", "guest's_Bader_charge_e": 0.12, "cell's_moment_μB": 0, "highest_filled_level": {"over_the_film's_valence_edge_eV": 4.07, "share_on_the_guest": 0.57}, "atoms_within_3.6_Å_of_the_guest_xyz": "H 1.52 0.37 -0.52; C -1.99 -0.57 0.57; H -0.39 2.44 0.81; H -2.01 -1.66 0.57; H -2.66 -0.23 -0.22; H 0.68 -2.34 -1.46; H -0.05 -3.04 -0.04; H 2.60 -1.72 0.40; H -0.79 3.08 -0.78; Si -2.58 0.03 2.15; H 3.07 1.12 0.91; C 0.13 -3.21 -1.10; C -0.58 3.37 0.25; H 0.65 -1.11 -3.26; H 2.84 -0.31 -2.16"}, "cell 3": {"from_its_crystal_eV": 4.02, "charge_correction_in_that_eV": 0.56, "film's_bonds_changed": {"broken": {"C–H": 1}}, "neighbours_Å": "H 1.66, C 2.16", "guest's_Bader_charge_e": 0.1, "cell's_moment_μB": 0, "highest_filled_level": {"over_the_film's_valence_edge_eV": 4.01, "share_on_the_guest": 0.49}, "atoms_within_3.6_Å_of_the_guest_xyz": "H -0.44 0.50 -1.51; C 0.73 -0.59 1.95; H 1.44 0.21 2.19; H 1.29 -1.52 1.83; H 1.63 -1.29 -1.88; H -0.63 2.42 1.53; H -3.10 -0.07 -0.34; H 2.66 1.77 0.40; H -0.03 3.32 -0.44; Si -0.48 -0.75 3.26; H 0.15 -3.06 -1.58; H -1.37 -2.36 -2.15; H 3.15 -1.03 -1.04"}, "cell 4": {"from_its_crystal_eV": 3.99, "charge_correction_in_that_eV": 0.57, "film's_bonds_changed": {"broken": {"C–H": 1}}, "neighbours_Å": "H 1.66, C 2.16", "guest's_Bader_charge_e": 0.09, "cell's_moment_μB": 0, "highest_filled_level": {"over_the_film's_valence_edge_eV": 3.83, "share_on_the_guest": 0.57}, "atoms_within_3.6_Å_of_the_guest_xyz": "H -0.05 -1.38 0.91; C 0.18 1.84 -1.11; H 1.26 2.05 -1.14; H -0.29 2.63 -0.53; H -1.32 -2.61 -0.89; H 2.67 0.98 1.55; H 2.66 -1.33 -1.42; H 0.66 2.66 1.88; H 0.27 -0.39 3.31; Si -0.51 1.82 -2.76; H 1.90 -0.56 -2.81"}}}, "0": {"mean_from_its_crystal_eV": {"r²SCAN": 2.63, "r²SCAN+rVV10": 2.67, "PBEsol": 2.89}, "mean_from_the_free_atom_eV": {"r²SCAN": -0.25, "r²SCAN+rVV10": -0.5, "PBEsol": -0.2, "HSE06": 0.09, "DD-PBE0": 0.14}, "r²SCAN_lowest_sites": {"cell 1": {"from_its_crystal_eV": 2.63, "film's_bonds_changed": "none", "neighbours_Å": "none (the nearest is O at 2.83)", "guest's_Bader_charge_e": 0.08, "cell's_moment_μB": 1.0, "guest's_Hirshfeld_moment_μB": 0.66, "highest_filled_level": {"over_the_film's_valence_edge_eV": 3.48, "share_on_the_guest": 0.57}, "lowest_empty_level": {"over_the_film's_valence_edge_eV": 4.56, "share_on_the_guest": 0.54}, "atoms_within_3.6_Å_of_the_guest_xyz": "O 0.34 2.76 0.51; H 1.21 -1.97 -1.64; H 0.71 0.60 2.79; H 1.52 -2.26 1.12; H -2.59 -1.02 -1.03; H -0.75 2.25 -1.95; O 3.08 0.08 -0.17; H -2.46 -0.10 2.05; O 2.16 0.83 -2.54; Si 3.02 -0.30 -1.75; H -2.44 2.09 -1.48; Si 1.38 2.74 1.76; C -1.60 2.78 -1.51; Si -1.14 3.36 0.18; C 2.26 -1.96 -1.93"}, "cell 2": {"from_its_crystal_eV": 2.61, "film's_bonds_changed": "none", "neighbours_Å": "none (the nearest is H at 2.72)", "guest's_Bader_charge_e": 0.08, "cell's_moment_μB": 1.0, "guest's_Hirshfeld_moment_μB": 0.67, "highest_filled_level": {"over_the_film's_valence_edge_eV": 3.46, "share_on_the_guest": 0.58}, "lowest_empty_level": {"over_the_film's_valence_edge_eV": 4.56, "share_on_the_guest": 0.55}, "atoms_within_3.6_Å_of_the_guest_xyz": "H 1.46 0.56 2.22; H -0.75 -2.25 -1.36; O -1.67 2.28 -0.12; H -1.93 -0.29 2.44; H 1.83 -0.46 -2.52; O 2.53 1.85 -0.70; H 1.49 -2.81 -0.87; O 0.69 3.19 0.55; Si -0.88 3.27 0.92"}, "cell 3": {"from_its_crystal_eV": 2.61, "film's_bonds_changed": "none", "neighbours_Å": "none (the nearest is O at 2.94)", "guest's_Bader_charge_e": 0.08, "cell's_moment_μB": 1.0, "guest's_Hirshfeld_moment_μB": 0.71, "highest_filled_level": {"over_the_film's_valence_edge_eV": 3.15, "share_on_the_guest": 0.64}, "lowest_empty_level": {"over_the_film's_valence_edge_eV": 4.28, "share_on_the_guest": 0.6}, "atoms_within_3.6_Å_of_the_guest_xyz": "O 0.05 2.85 -0.72; H -2.93 -0.83 0.56; O -0.96 -0.85 -2.92; H 1.84 2.12 1.57; H 1.82 -2.58 0.72; H 0.24 2.38 2.27; H 3.29 0.18 -0.30; H 0.78 -2.90 -1.45; H 1.86 -1.78 -2.27; O -0.88 1.77 -2.95"}, "cell 4": {"from_its_crystal_eV": 2.66, "film's_bonds_changed": "none", "neighbours_Å": "none (the nearest is H at 2.71)", "guest's_Bader_charge_e": 0.08, "cell's_moment_μB": 1.0, "guest's_Hirshfeld_moment_μB": 0.69, "highest_filled_level": {"over_the_film's_valence_edge_eV": 3.23, "share_on_the_guest": 0.59}, "lowest_empty_level": {"over_the_film's_valence_edge_eV": 4.34, "share_on_the_guest": 0.55}, "atoms_within_3.6_Å_of_the_guest_xyz": "H 2.56 -0.64 -0.64; H -2.71 0.45 -0.26; H 0.26 2.44 -1.49; H 0.96 -0.21 2.81; H 0.03 -2.84 1.00; O 0.65 -2.25 -1.93; H -2.81 -1.31 -0.14; H 1.99 2.11 -1.63; O 0.65 -0.05 -3.33; C -3.36 -0.41 -0.43; C 1.12 2.50 -2.16"}}}, "+1": {"mean_from_its_crystal_eV": {"r²SCAN": 2.02, "r²SCAN+rVV10": 1.94, "PBEsol": 2.28}, "mean_from_the_free_atom_eV": {"r²SCAN": -0.85, "r²SCAN+rVV10": -1.23, "PBEsol": -0.81, "HSE06": -0.64, "DD-PBE0": -1.11}, "r²SCAN_lowest_sites": {"cell 1": {"from_its_crystal_eV": 1.96, "charge_correction_in_that_eV": 0.48, "film's_bonds_changed": "none", "neighbours_Å": "H 2.20, H 2.33, O 2.36, O 2.45, O 2.51", "guest's_Bader_charge_e": 0.71, "cell's_moment_μB": 0, "highest_filled_level": {"over_the_film's_valence_edge_eV": -0.76, "share_on_the_guest": 0.52}, "lowest_empty_level": {"over_the_film's_valence_edge_eV": 4.39, "share_on_the_guest": 0.37}, "atoms_within_3.6_Å_of_the_guest_xyz": "H -0.33 2.02 0.80; H 1.34 1.91 0.05; O -1.44 0.06 -1.87; O -0.46 -1.18 2.10; O 1.77 -1.53 0.93; C 0.73 2.32 0.86; O -0.68 -2.33 -1.36; H 1.14 2.01 1.82; Si 0.66 -2.34 1.83; Si -1.01 -1.36 -2.62; O -2.91 -0.67 1.35; Si -1.93 -0.69 2.64; Si -1.78 1.54 -2.46; O -0.44 2.42 -2.37; H 3.31 0.61 -0.67"}, "cell 2": {"from_its_crystal_eV": 2.07, "charge_correction_in_that_eV": 0.48, "film's_bonds_changed": "none", "neighbours_Å": "O 2.28, O 2.36, O 2.49, O 2.50", "guest's_Bader_charge_e": 0.71, "cell's_moment_μB": 0, "highest_filled_level": {"over_the_film's_valence_edge_eV": -0.49, "share_on_the_guest": 0.63}, "lowest_empty_level": {"over_the_film's_valence_edge_eV": 4.63, "share_on_the_guest": 0.35}, "atoms_within_3.6_Å_of_the_guest_xyz": "O 1.48 0.42 -1.68; O -0.63 -1.34 1.83; O -2.02 -0.67 -1.30; O -0.30 2.06 1.38; O -2.26 1.73 -0.30; O 2.86 0.39 0.52; O 1.24 -2.67 0.60; Si -1.95 1.94 1.28; Si 0.81 -2.12 2.07; Si 2.80 1.10 -0.94; Si -1.34 -1.81 -2.27; O -0.61 -2.87 -1.28; O -2.41 0.57 2.03; O 1.87 -0.99 2.53; O -0.19 -1.04 -3.13; Si -3.07 0.55 -1.08; Si 1.17 -0.18 -3.18; Si -1.96 -0.85 2.67; Si 2.74 0.32 2.14; H 1.65 3.17 -0.33"}, "cell 3": {"from_its_crystal_eV": 2.07, "charge_correction_in_that_eV": 0.47, "film's_bonds_changed": "none", "neighbours_Å": "O 2.29, H 2.32, O 2.34, O 2.49", "guest's_Bader_charge_e": 0.72, "cell's_moment_μB": 0, "highest_filled_level": {"over_the_film's_valence_edge_eV": -0.96, "share_on_the_guest": 0.52}, "lowest_empty_level": {"over_the_film's_valence_edge_eV": 3.82, "share_on_the_guest": 0.42}, "atoms_within_3.6_Å_of_the_guest_xyz": "O 0.79 0.00 -2.14; H 1.44 1.22 1.35; O -0.44 -1.32 1.88; O -2.31 0.71 -0.61; H 2.41 -1.83 -0.17; H 1.07 -2.78 -0.85; Si -1.64 -2.36 1.38; Si 0.50 1.49 -2.84; O -2.82 -1.44 0.77; C 2.04 -2.32 -1.07; Si -3.21 0.13 0.64; C 1.67 2.15 1.88; Si 1.92 -1.16 -2.49; O 1.22 2.57 -1.87; O -1.11 1.69 -2.74; O -1.06 -3.31 0.23; O -2.73 0.90 1.97; Si -0.11 -0.81 3.43"}, "cell 4": {"from_its_crystal_eV": 1.99, "charge_correction_in_that_eV": 0.47, "film's_bonds_changed": "none", "neighbours_Å": "O 2.30, O 2.44, O 2.51", "guest's_Bader_charge_e": 0.75, "cell's_moment_μB": 0, "lowest_empty_level": {"over_the_film's_valence_edge_eV": 3.76, "share_on_the_guest": 0.48}, "atoms_within_3.6_Å_of_the_guest_xyz": "O 0.08 -0.97 -2.08; O 1.33 0.81 1.89; O -1.58 1.88 0.52; O 0.43 2.60 -0.86; H 2.26 -1.84 0.65; Si -0.52 3.11 0.33; H -3.04 -0.74 0.97; Si 2.89 0.34 1.55; O -1.61 -2.68 -1.07; Si 1.34 -0.40 -3.03; O 1.30 1.21 -2.87; O 3.26 1.00 0.12; Si -0.88 -2.29 -2.46; C 2.95 -1.48 1.42"}}}, "+2": {"mean_from_its_crystal_eV": {"r²SCAN": 6.14, "r²SCAN+rVV10": 6.0, "PBEsol": 6.19}, "mean_from_the_free_atom_eV": {"r²SCAN": 3.27, "r²SCAN+rVV10": 2.83, "PBEsol": 3.1, "HSE06": 3.39, "DD-PBE0": 2.82}, "r²SCAN_lowest_sites": {"cell 1": {"from_its_crystal_eV": 5.94, "charge_correction_in_that_eV": 1.71, "film's_bonds_changed": {"broken": {"Si–C": 1}, "made": {"Si–O": 1}}, "neighbours_Å": "C 2.19, O 2.42, O 2.46, O 2.47", "guest's_Bader_charge_e": 0.72, "cell's_moment_μB": 1.0, "guest's_Hirshfeld_moment_μB": 0.32, "highest_filled_level": {"over_the_film's_valence_edge_eV": -0.63, "share_on_the_guest": 0.42}, "lowest_empty_level": {"over_the_film's_valence_edge_eV": 0.95, "share_on_the_guest": 0.34}, "atoms_within_3.6_Å_of_the_guest_xyz": "C -0.95 0.57 -1.88; O 1.16 -0.01 2.13; O 0.11 -2.34 -0.77; O -1.19 0.80 2.01; H -0.15 1.17 -2.32; H -1.83 1.10 -1.52; H -1.14 -0.38 -2.35; O -2.22 -1.72 0.08; H 2.43 -0.50 -1.67; Si -0.07 0.41 3.15; Si -1.29 -3.01 -0.20; H 2.11 2.60 0.18; C 2.15 -1.29 -2.37; H 1.40 -0.88 -3.06; Si 1.51 -2.77 -1.51; Si -2.73 1.33 1.89"}, "cell 2": {"from_its_crystal_eV": 6.25, "charge_correction_in_that_eV": 1.77, "film's_bonds_changed": "none", "neighbours_Å": "O 2.20, O 2.21, O 2.29, O 2.44, O 2.55", "guest's_Bader_charge_e": 1.0, "cell's_moment_μB": 1.0, "guest's_Hirshfeld_moment_μB": 0.37, "lowest_empty_level": {"over_the_film's_valence_edge_eV": -1.74, "share_on_the_guest": 0.41}, "atoms_within_3.6_Å_of_the_guest_xyz": "O 1.24 0.64 -1.71; O -0.68 -1.09 1.79; O -1.90 -0.45 -1.20; O 2.34 0.41 0.55; O -0.32 2.14 1.36; O 1.09 -2.61 0.66; Si 2.56 1.24 -0.86; Si 0.66 -2.06 2.12; O -2.33 1.94 -0.30; O -0.68 -2.74 -1.27; Si -1.40 -1.66 -2.24; Si -1.98 2.13 1.28; O -2.51 0.77 1.99; O -0.29 -0.95 -3.18; Si -3.08 0.71 -1.05; O 1.80 -1.03 2.65; Si 1.04 -0.05 -3.22; Si 2.56 0.32 2.19; Si -2.06 -0.64 2.64; Si 0.76 -3.36 -0.76"}, "cell 3": {"from_its_crystal_eV": 6.13, "charge_correction_in_that_eV": 1.69, "film's_bonds_changed": {"broken": {"Si–C": 1}, "made": {"Si–O": 1}}, "neighbours_Å": "C 2.20, O 2.45, O 2.64, O 2.67", "guest's_Bader_charge_e": 0.7, "cell's_moment_μB": 1.0, "guest's_Hirshfeld_moment_μB": 0.31, "highest_filled_level": {"over_the_film's_valence_edge_eV": -1.3, "share_on_the_guest": 0.41}, "lowest_empty_level": {"over_the_film's_valence_edge_eV": 0.4, "share_on_the_guest": 0.33}, "atoms_within_3.6_Å_of_the_guest_xyz": "C 1.90 -1.10 -0.20; H 0.87 2.10 0.70; O -2.44 -0.23 -0.04; H 1.58 -1.82 -0.95; H 2.01 -1.45 0.82; O -1.20 -0.92 -2.17; H 2.57 -0.32 -0.54; H -0.90 2.26 1.09; O -1.34 -0.53 2.25; C 0.02 2.79 0.81; Si -2.59 -1.18 -1.36; Si -2.78 -0.10 1.58; O -0.63 2.70 -1.97; O 1.63 1.68 -2.73"}, "cell 4": {"from_its_crystal_eV": 6.26, "charge_correction_in_that_eV": 1.79, "film's_bonds_changed": {"broken": {"Si–C": 1}, "made": {"Si–O": 1}}, "neighbours_Å": "C 2.19, O 2.33, O 2.52, O 2.62", "guest's_Bader_charge_e": 0.69, "cell's_moment_μB": 1.0, "guest's_Hirshfeld_moment_μB": 0.31, "highest_filled_level": {"over_the_film's_valence_edge_eV": -1.41, "share_on_the_guest": 0.4}, "lowest_empty_level": {"over_the_film's_valence_edge_eV": 0.21, "share_on_the_guest": 0.32}, "atoms_within_3.6_Å_of_the_guest_xyz": "C 1.91 -0.81 0.70; O -0.96 1.60 -1.40; O -1.62 0.51 1.86; H 1.80 -1.81 0.30; H 2.61 -0.16 0.18; O -0.92 -2.44 -0.22; H 1.85 -0.69 1.77; O -2.05 -0.71 -1.72; Si -1.41 -2.22 -1.78; H 0.75 -1.49 -2.70; Si -1.93 0.75 -2.44; O -1.03 -2.02 2.33; Si -1.22 -0.60 2.97; H 2.19 1.85 -1.61; Si -0.01 2.96 -1.62; H 1.81 2.03 2.02; Si -1.12 -3.20 1.20"}}}}, "doubts": ["Some of these results are doubtful; see the notes after them."], "notes_on_the_results": {"doubts": ["At charge +2, the cells' sites rank quite differently in HSE06 and DD-PBE0 than in r²SCAN, so the mean there is probably too high, and its levels unsure."]}, "run_times": ["the guest's starting places, by geometry alone, 4 runs: 17 to 18 s each on 4 vCPUs (Intel Xeon).", "relaxations with a learned potential, and not DFT, 32 runs (145 atoms): 6 to 34 s each on one shared H100.", "relaxations at each charge, in r²SCAN at the searches' cutoff, in our DFT code, 4 runs (145 atoms): 89 to 110 s each on one H100.", "single points in r²SCAN, then r²SCAN+rVV10, then PBEsol, with the search for lower states, in our DFT code, 20 runs (144 to 145 atoms): 49 to 317 s each on 8 vCPUs (AMD EPYC, AMD EPYC 9755, Intel Xeon 6975P-C).", "single points in HSE06, then DD-PBE0, with the search for lower states, in our DFT code, 4 runs (144 atoms): 18 to 22 s each on one H200.", "single points in HSE06, then DD-PBE0, with the search for lower states, in our DFT code, 16 runs (145 atoms): 16 to 40 s each on one H100.", "relaxations of the film with the guest taken out, in r²SCAN at the searches' cutoff, in our DFT code, 4 runs (144 atoms): 291 to 404 s each on 4 vCPUs (AMD EPYC 9755).", "single points in r²SCAN, with the search for lower states, in our DFT code (144 atoms): 112 s on 8 vCPUs (Intel Xeon Platinum 8375C).", "the free atom in r²SCAN, in our DFT code (1 atoms): 19 s on 8 vCPUs (AMD EPYC).", "the free atom in r²SCAN+rVV10, in our DFT code (1 atoms): 20 s on 8 vCPUs (AMD EPYC).", "the free atom in PBEsol, in our DFT code (1 atoms): 10 s on 8 vCPUs (AMD EPYC).", "the free atom in HSE06, in our DFT code (1 atoms): 25 s on 8 vCPUs (AMD EPYC).", "the free atom in DD-PBE0, in our DFT code (1 atoms): 59 s on 8 vCPUs (AMD EPYC).", "the guest's own crystal, relaxed in r²SCAN, in our DFT code (1 atoms): 9 s on 8 vCPUs (AMD EPYC).", "the guest's own crystal, relaxed in r²SCAN+rVV10, in our DFT code (1 atoms): 10 s on 8 vCPUs (AMD EPYC).", "the guest's own crystal, relaxed in PBEsol, in our DFT code (1 atoms): 7 s on 8 vCPUs (AMD EPYC)."]}